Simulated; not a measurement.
{"formula": "Y2W2C3", "space_group": "C2/m", "property": "Bader charges", "method": {"name": "r²SCAN, with Bader's analysis of the density", "program": "our DFT code", "known_error": "In our tests on over 100 crystals, our DFT code's and VASP's mean charges of an element differed by 0.01 e in the median, and by about 0.3 e at most, in perchlorates, where our DFT code's match a calculation with all the electrons."}, "notes": ["A Bader charge is not an oxidation state: in a salt it's usually smaller, and in an alloy it also counts how the atoms share the space.", "Our own script averages the atoms' charges, and gives any maximum of the density on a bond between two like atoms of a non-metal or metalloid to those atoms.", "Electrons between the atoms, as in an electride, count as an atom's unless the density has a maximum there.", "The values leave out spin–orbit coupling."], "values": {"mean_charges_e": {"Y": 1.73, "W": 0.96, "C": -1.79}, "mean_basin_volumes_Å3": {"Y": 14.2, "W": 17.6, "C": 13.3}}, "structure": {"cell": {"a": 11.831, "b": 3.317, "c": 5.721, "beta": 112.91}, "sites": [["Y", "4i", 0.3902, 0, 0.1811], ["W", "4i", 0.1558, 0, 0.3253], ["C", "2a", 0, 0, 0], ["C", "4i", 0.25, 0, 0.733]], "relaxed_in": "r²SCAN", "starting_structure": "a calculated one from the Open Quantum Materials Database"}, "ground_state": {"method": "r²SCAN", "program": "our DFT code", "energy_above_hull_meV_per_atom": 0, "magnetic_order": "none"}, "run_times": {"this_property": ["Our DFT code, r²SCAN single point with Bader charges (7 atoms, 972 k-points): 11 s on 16 vCPUs (AMD EPYC)."]}}